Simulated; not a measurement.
{"material": "amorphous SiO₂/largely crystalline HfO₂ with an oxide layer of 50% Sn and 50% Sr", "family": "dipole layers between amorphous silica and largely crystalline hafnia", "design": {"dopant": "Sr", "codopant": "Sn", "share": 50}, "added_cations_1e14_per_cm2": {"Sn": 3.63, "Sr": 3.63}, "method": "Learned potentials made this structure. NEP89 quenched the two films, and PET-MAD relaxed them, and then, with every mass set to 25 u, melted the middle of the stack at 5000 K, held it at 3200 K for 4.5 ps, cooled it to 1400 K in 9 ps and then to 100 K, and relaxed it. r²SCAN at 500 eV (PAW, Γ point, dipole correction) then relaxed it for up to 12 steps, towards 0.12 eV/Å. Atoms tagged 0 stayed where the potentials put them, and those tagged 2 moved as one body. The undoped stacks' and crystalline oxides' values were calculated beforehand in the DFT code, with the same PAW files. A threshold shift is the vacuum step of a blank, which is the same stack with a layer of HfO₂, less this stack's.", "check_against_measurements": "This method missed its check: for six elements, differences between mean shifts were 0.32 V off, where 0.25 was allowed and predicting no change gives 0.44. That supports a large change's direction, and not its size. The other quantities are unchecked. No measured shift was compared for Sn. Measured with Sr alone, in other stacks: the most negative of five caps of unknown dose (Kirsch et al., Applied Physics Letters, 2008), whose shifts were 0.25 to 0.6 V in size (Sivasubramani et al., VLSI Symposium 2007).", "limits": "There is no silicon channel, gate metal or fixed charge, and the layer was put at the interface by hand. The potentials have no explicit long-range electrostatics. PET-MAD's energies favour large dipoles more than r²SCAN's do, so it probably exaggerates differences between layers. The slab's free faces can set its gap. The melt's height is fixed by an assumed volume for each oxide, which the added thickness mostly repeats.", "note": "This is one small glass. Its step scatters from glass to glass by 0.6 to 1.2 V, depending on the layer, so only the mean of many is a prediction. A state's shares are as the DFT code divides it among the atoms, and another division would give other shares.", "zero_of_the_shifts": "The blank only adds HfO₂ to HfO₂, which should shift nothing, yet its vacuum step lies 0.26 ± 0.05 V from that of the stack with no layer, for an unknown cause. So the zero of these shifts is unsure by about that much, and those from the blank were mostly more negative than the measured ones.", "threshold_shift_of_all_cells_V": {"mean": -0.624, "standard_error": 0.077, "cells": 123, "mean_from_the_stack_with_no_layer": -0.378}, "r2SCAN": {"vacuum_step_hafnia_less_silica_eV": -0.459, "slab_gap_eV": 3.208, "highest_filled_state_shares": {"O": 0.94, "Si": 0.05, "Hf": 0.0, "Sn": 0.0, "Sr": 0.01}, "lowest_empty_state_shares": {"O": 0.58, "Si": 0.01, "Hf": 0.08, "Sn": 0.3, "Sr": 0.02}, "threshold_shift_V": 0.005, "largest_force_left_eV_per_angstrom": 0.06, "dopants": {"Sn": {"effective_coordination_number": 4.92, "oxygen_bond_angstrom": 2.034, "share_of_its_oxygens_on_Si": 0.2, "share_of_its_oxygens_on_Hf": 0.75}, "Sr": {"effective_coordination_number": 5.73, "oxygen_bond_angstrom": 2.592, "share_of_its_oxygens_on_Si": 0.68, "share_of_its_oxygens_on_Hf": 0.36}}, "Si_O_Si_bridges": 43, "oxygens_on_one_Si": 10, "O_O_bonds": 0}, "structure_from_the_learned_potentials": {"cell_angstrom": [10.5, 10.5, 30.0], "elements": "O O Si Si Si O O O Si O O Si O O Si O Si O Si Si O O O O O Si O Si O O O O Si O Si Si O O Si O O O O Si O O O O O O Si O O Si O O O O O O Si O Si O Si Si O O O Si Si O O O O O O O Hf O O Hf O Hf O Hf Hf O Hf O Hf Hf O O Hf O O O Hf O O O O O O Hf O O Hf O O Hf O O Hf O Hf O Hf O Hf Hf Hf O Hf O Hf O O O Hf O O O O O O O O O Hf O O Hf O O O Sn O Sr O Sr O Sn O O O O Sr Sn Sn O O Sr", "tags": "11100011100110011011101000011110000000100010011110101111001111101011100022111121112122111221121122212221122111211111211112212211121212112211111211111111111111111111", "positions_angstrom": [[6.648, 9.068, 10.539], [0.492, 1.677, 13.366], [0.432, 9.143, 10.556], [5.177, 0.056, 7.162], [10.236, 8.836, 7.548], [8.065, 0.122, 8.861], [7.386, 3.358, 12.447], [2.191, 6.551, 12.369], [7.669, 1.797, 12.105], [1.141, 4.42, 7.941], [4.697, 5.555, 5.981], [3.652, 3.138, 13.976], [0.162, 7.783, 11.406], [2.021, 5.082, 5.576], [1.091, 3.98, 6.375], [3.512, 6.819, 14.714], [6.804, 7.441, 10.418], [6.965, 6.523, 7.124], [6.718, 10.484, 9.746], [4.907, 5.256, 9.714], [2.604, 4.369, 13.729], [5.476, 10.496, 8.725], [8.01, 6.971, 9.454], [4.266, 1.364, 6.763], [8.49, 2.088, 7.132], [3.159, 6.142, 6.107], [2.283, 10.496, 5.791], [2.402, 0.714, 9.964], [1.13, 6.176, 9.837], [3.018, 1.644, 13.652], [4.312, 4.718, 17.517], [9.384, 10.019, 6.752], [2.674, 8.983, 6.305], [4.204, 9.258, 6.882], [2.622, 1.268, 6.775], [8.585, 3.684, 6.788], [8.774, 4.814, 7.969], [2.877, 6.382, 7.694], [1.672, 1.072, 14.398], [6.706, 0.15, 6.555], [2.934, 7.616, 5.423], [1.292, 8.655, 7.136], [10.308, 10.142, 11.725], [8.154, 0.487, 7.283], [1.854, 2.555, 6.196], [5.374, 6.821, 9.923], [3.324, 4.913, 9.676], [7.293, 0.887, 13.386], [5.608, 4.518, 10.95], [9.471, 7.399, 7.355], [5.994, 4.174, 12.456], [7.084, 4.106, 6.197], [5.703, 8.061, 13.615], [0.11, 1.248, 11.816], [6.727, 1.134, 10.917], [6.092, 5.405, 13.486], [10.009, 3.853, 5.942], [5.543, 4.683, 8.345], [0.976, 6.266, 14.731], [10.443, 5.185, 12.147], [0.839, 6.26, 11.445], [8.554, 9.482, 15.465], [2.38, 6.02, 13.912], [2.164, 1.002, 8.335], [6.79, 6.901, 13.392], [2.068, 5.464, 8.757], [1.193, 1.617, 10.701], [3.778, 0.937, 10.666], [9.182, 1.928, 11.581], [8.352, 6.4, 7.987], [6.032, 5.204, 6.871], [10.206, 9.215, 9.128], [9.33, 3.285, 22.932], [1.824, 10.145, 22.314], [2.057, 1.668, 20.79], [2.174, 6.854, 18.608], [9.727, 0.429, 18.495], [5.47, 10.142, 15.189], [3.267, 8.546, 22.762], [9.921, 3.291, 18.819], [4.864, 1.5, 20.812], [8.659, 2.073, 17.723], [9.909, 8.629, 24.577], [5.917, 3.628, 21.765], [1.855, 1.55, 24.238], [3.036, 1.509, 22.576], [0.716, 0.058, 20.62], [4.841, 5.718, 21.518], [6.182, 5.558, 17.679], [4.084, 3.327, 22.728], [8.642, 1.366, 22.728], [3.46, 8.67, 18.937], [2.767, 8.049, 20.818], [6.766, 4.702, 23.473], [5.94, 10.466, 21.618], [4.073, 1.724, 17.888], [9.721, 6.979, 22.691], [7.168, 7.692, 24.504], [5.892, 6.566, 23.552], [2.006, 10.015, 19.117], [9.835, 10.12, 22.437], [1.46, 3.501, 22.439], [1.936, 8.597, 24.392], [6.758, 1.989, 22.441], [2.26, 3.65, 18.884], [0.582, 6.872, 24.152], [1.678, 6.761, 22.454], [2.2, 5.131, 20.779], [6.032, 7.428, 20.537], [1.597, 1.736, 15.89], [1.848, 4.976, 24.462], [5.656, 1.93, 18.942], [7.727, 4.236, 21.016], [8.734, 2.013, 15.771], [8.279, 7.609, 16.382], [10.309, 8.678, 20.143], [8.675, 5.189, 22.693], [10.318, 6.103, 18.743], [0.882, 3.327, 20.408], [4.171, 3.154, 15.467], [0.87, 6.885, 20.403], [2.979, 5.122, 22.753], [0.467, 3.334, 24.133], [5.178, 3.796, 19.813], [8.338, 8.488, 23.098], [9.851, 1.369, 24.42], [4.721, 8.258, 15.47], [10.1, 5.121, 20.947], [10.021, 1.675, 21.011], [7.335, 10.282, 23.096], [3.702, 5.118, 19.44], [9.871, 5.16, 24.473], [4.797, 6.82, 18.95], [5.352, 8.337, 22.315], [7.342, 6.759, 22.097], [7.712, 8.508, 18.052], [3.897, 6.712, 23.814], [4.263, 10.47, 23.0], [3.43, 8.783, 16.936], [5.142, 9.267, 19.919], [8.729, 4.893, 19.293], [7.546, 8.876, 20.98], [1.362, 4.365, 16.458], [0.643, 10.219, 24.026], [7.121, 6.16, 19.372], [7.229, 3.495, 18.285], [10.328, 7.77, 16.521], [2.903, 3.1, 17.005], [6.081, 7.119, 16.384], [4.871, 0.112, 12.59], [7.235, 0.753, 19.99], [1.023, 9.97, 16.929], [8.184, 5.637, 17.105], [8.43, 9.676, 19.388], [1.54, 9.991, 14.474], [8.09, 6.976, 14.374], [6.935, 0.981, 17.417], [7.318, 6.965, 11.859], [10.24, 8.41, 13.822], [0.958, 6.2, 17.016], [7.28, 0.488, 15.417], [4.898, 3.099, 12.958], [1.944, 9.631, 10.286], [10.212, 4.036, 14.191]]}, "structure_after_r2SCAN": {"cell_angstrom": [10.5, 10.5, 30.0], "elements": "O O Si Si Si O O O Si O O Si O O Si O Si O Si Si O O O O O Si O Si O O O O Si O Si Si O O Si O O O O Si O O O O O O Si O O Si O O O O O O Si O Si O Si Si O O O Si Si O O O O O O O Hf O O Hf O Hf O Hf Hf O Hf O Hf Hf O O Hf O O O Hf O O O O O O Hf O O Hf O O Hf O O Hf O Hf O Hf O Hf Hf Hf O Hf O Hf O O O Hf O O O O O O O O O Hf O O Hf O O O Sn O Sr O Sr O Sn O O O O Sr Sn Sn O O Sr", "tags": "11100011100110011011101000011110000000100010011110101111001111101011100022111121112122111221121122212221122111211111211112212211121212112211111211111111111111111111", "positions_angstrom": [[6.646, 9.025, 10.5], [0.245, 1.726, 13.293], [0.382, 9.179, 10.573], [5.177, 0.056, 7.162], [10.236, 8.836, 7.548], [8.065, 0.122, 8.861], [7.176, 3.246, 12.58], [2.084, 6.456, 12.28], [7.5, 1.721, 12.116], [1.141, 4.42, 7.941], [4.697, 5.555, 5.981], [3.37, 3.042, 13.91], [0.112, 7.81, 11.391], [2.021, 5.082, 5.576], [1.091, 3.98, 6.375], [3.28, 6.724, 14.634], [6.78, 7.398, 10.42], [6.965, 6.523, 7.124], [6.712, 10.453, 9.734], [4.884, 5.203, 9.717], [2.335, 4.282, 13.66], [5.476, 10.496, 8.725], [7.995, 6.934, 9.465], [4.266, 1.364, 6.763], [8.49, 2.088, 7.132], [3.159, 6.142, 6.107], [2.283, 10.496, 5.791], [2.301, 0.788, 9.973], [1.09, 6.214, 9.771], [2.742, 1.544, 13.594], [3.808, 4.665, 17.418], [9.384, 10.019, 6.752], [2.674, 8.983, 6.305], [4.204, 9.258, 6.882], [2.622, 1.268, 6.775], [8.585, 3.684, 6.788], [8.774, 4.814, 7.969], [2.877, 6.382, 7.694], [1.364, 1.019, 14.32], [6.706, 0.15, 6.555], [2.934, 7.616, 5.423], [1.292, 8.655, 7.136], [10.144, 10.173, 11.662], [8.154, 0.487, 7.283], [1.854, 2.555, 6.196], [5.347, 6.762, 9.962], [3.295, 4.894, 9.68], [7.13, 0.736, 13.335], [5.561, 4.371, 10.905], [9.471, 7.399, 7.355], [5.781, 4.057, 12.451], [7.084, 4.106, 6.197], [5.512, 7.98, 13.584], [-0.082, 1.282, 11.742], [6.598, 1.096, 10.891], [5.822, 5.337, 13.41], [10.009, 3.853, 5.942], [5.543, 4.683, 8.345], [0.727, 6.231, 14.598], [10.259, 5.22, 12.006], [0.729, 6.267, 11.362], [8.13, 9.308, 15.399], [2.144, 5.935, 13.832], [2.164, 1.002, 8.335], [6.572, 6.8, 13.365], [2.068, 5.464, 8.757], [1.017, 1.648, 10.635], [3.663, 1.079, 10.665], [8.978, 1.946, 11.514], [8.352, 6.4, 7.987], [6.032, 5.204, 6.871], [10.206, 9.215, 9.128], [8.802, 3.176, 22.827], [1.297, 10.037, 22.209], [1.567, 1.563, 20.659], [1.724, 6.754, 18.511], [9.304, 0.297, 18.477], [5.097, 10.109, 15.052], [2.739, 8.437, 22.657], [9.44, 3.175, 18.739], [4.372, 1.402, 20.705], [8.189, 1.92, 17.716], [9.381, 8.521, 24.472], [5.406, 3.517, 21.676], [1.327, 1.442, 24.134], [2.508, 1.401, 22.471], [0.213, -0.035, 20.498], [4.319, 5.601, 21.42], [5.708, 5.453, 17.595], [3.556, 3.219, 22.623], [8.114, 1.258, 22.623], [2.992, 8.568, 18.826], [2.282, 7.929, 20.71], [6.238, 4.593, 23.368], [5.416, 10.361, 21.537], [3.625, 1.639, 17.785], [9.193, 6.871, 22.586], [6.64, 7.584, 24.398], [5.364, 6.457, 23.447], [1.52, 9.886, 19.005], [9.308, 10.012, 22.332], [0.932, 3.393, 22.334], [1.408, 8.489, 24.287], [6.222, 1.878, 22.373], [1.782, 3.559, 18.757], [0.054, 6.763, 24.047], [1.151, 6.653, 22.348], [1.693, 5.019, 20.668], [5.53, 7.32, 20.444], [1.274, 1.648, 15.818], [1.32, 4.868, 24.356], [5.188, 1.818, 18.85], [7.214, 4.117, 20.913], [8.37, 1.823, 15.779], [7.914, 7.464, 16.369], [9.811, 8.555, 20.074], [8.147, 5.081, 22.588], [9.878, 5.966, 18.63], [0.399, 3.228, 20.298], [3.849, 3.065, 15.414], [0.374, 6.776, 20.309], [2.451, 5.014, 22.648], [-0.061, 3.225, 24.028], [4.695, 3.694, 19.7], [7.81, 8.38, 22.994], [9.323, 1.26, 24.315], [4.396, 8.197, 15.396], [9.588, 5.029, 20.85], [9.543, 1.585, 20.922], [6.807, 10.174, 22.991], [3.219, 5.023, 19.36], [9.344, 5.051, 24.368], [4.315, 6.723, 18.858], [4.824, 8.229, 22.21], [6.812, 6.647, 21.997], [7.322, 8.389, 18.0], [3.369, 6.604, 23.709], [3.735, 10.361, 22.895], [3.067, 8.692, 16.828], [4.662, 9.18, 19.809], [8.243, 4.78, 19.194], [7.032, 8.76, 20.895], [0.912, 4.268, 16.305], [0.115, 10.11, 23.921], [6.631, 6.047, 19.291], [6.744, 3.361, 18.191], [9.955, 7.639, 16.418], [2.49, 3.032, 16.894], [5.71, 7.049, 16.333], [4.665, 0.023, 12.503], [6.806, 0.67, 19.928], [0.569, 9.904, 16.816], [7.731, 5.5, 17.072], [7.965, 9.567, 19.352], [1.138, 9.949, 14.367], [7.845, 6.756, 14.376], [6.479, 0.814, 17.354], [7.237, 6.93, 11.884], [9.868, 8.308, 13.748], [0.571, 6.081, 16.939], [6.923, 0.358, 15.369], [4.638, 3.02, 12.913], [1.895, 9.701, 10.367], [9.857, 4.1, 14.04]]}, "run_times": ["melt and quench of 2 cells with the learned potential PET-MAD, 64 runs (164 atoms): 2,154 to 6,388 s each on 4 vCPUs (AMD EPYC, Intel Xeon).", "r²SCAN relaxation, 127 runs (164 atoms): 113 to 1,072 s each on 16 vCPUs (AMD EPYC, Intel Xeon).", "HSE06 single point, 3 runs (164 atoms): 432 to 1,224 s each on 16 vCPUs (AMD EPYC, Intel Xeon)."]}